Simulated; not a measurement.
{"formula": "Ag6(AsF6)F6", "space_group": "R-3", "property": "orbital make-up of the electronic states", "method": {"name": "r²SCAN, with Löwdin's projections of the states", "program": "our DFT code", "known_error": "In our tests on 61 crystals, our DFT code and VASP agreed within 0.05 eV on a centre and 1 point on a share nine times in ten, but another choice of orbitals often changes a share by 10 to 60% of itself, and typically moves a centre by 0.1 eV, or by 0.3 for an early metal's d and 0.7 for a metal's p."}, "notes": ["Our DFT code projects the states on free atoms' orbitals, made orthogonal by Löwdin's method, and our own script averages over energy, so counts and shares are approximate.", "A shell's centre is the mean energy of the middle 80% of its filled states, over all its element's atoms, and its marks are the means around their 10% and 90% points. Its count includes its share of the bonds, so a formally empty shell has one too.", "What a shell has below the lowest energy that is counted, as in the 2s bands of N, O and F, is left out, so its count can be short.", "Energies are from the Fermi level, and states are counted down to −12 eV, or −17 for As 4s. A shell may have gaps between its marks, so its centre is a mean and needn't be a level. Weight in a distant band can pull a mark far out, and the centre too.", "Densities of states are of both spins, and are converged to about 5%, except beside narrow peaks and in dips. Those at the Fermi level are averaged over about 0.1 eV, so beside a steep edge they take in its tail.", "The rest of the states lies in shells that aren't named, such as most elements' outer s, or in no orbital, as between the atoms. Most metals' empty p shells aren't projected on, so their neighbours' counts and shares take in part of that weight.", "The remaining notes are on the crystal's structure and ground state.", "Without a U, r²SCAN can turn an insulating oxide or halide with moments into a metal.", "r²SCAN can give a metal moments that are too large, or that the real one lacks, and can choose the wrong order."], "caution": "The crystal's structure or ground state is in some doubt; see the notes after the results.", "values": {"filled_shells": {"Ag 4d": {"electrons_per_atom": 9.8, "centre_eV": -1.49, "lower_mark_eV": -3.4, "upper_mark_eV": -0.6}, "As 4s": {"electrons_per_atom": 0.6, "centre_eV": -12.35, "lower_mark_eV": -12.4, "upper_mark_eV": -12.0}, "As 4p": {"electrons_per_atom": 0.9, "centre_eV": -8.57, "lower_mark_eV": -8.6, "upper_mark_eV": -7.6}, "F 2p": {"electrons_per_atom": 5.5, "centre_eV": -4.84, "lower_mark_eV": -7.1, "upper_mark_eV": -2.5}}, "states_at_the_fermi_level_per_eV_per_atom": 0.36, "mean_states_per_eV_per_atom_in_ranges_from_the_fermi_level": {"−1.5 to 0 eV": 1.17, "−0.3 to 0 eV": 0.57, "0 to 0.3 eV": 0.18, "0 to 1.5 eV": 0.036}, "shares_at_the_fermi_level_percent": {"Ag 4d": 68, "F 2p": 26, "the rest": 6}, "states_at_the_fermi_level_per_eV_per_atom_of_its_element": {"Ag 4d": 0.78, "As 4s": 0.004, "As 4p": 0.004, "F 2p": 0.15}}, "structure": {"cell": {"a": 10.173, "c": 9.873}, "sites": [["Ag", "18f", 0.0333, 0.2406, 0.6414], ["As", "3a", 0, 0, 0], ["F", "18f", 0.0171, 0.2323, 0.3939], ["F", "18f", 0.0594, 0.1603, 0.8982]], "relaxed_in": "r²SCAN", "starting_structure": "a calculated one from the Open Quantum Materials Database"}, "ground_state": {"method": "r²SCAN", "program": "our DFT code", "energy_above_hull_meV_per_atom": 32, "magnetic_order": "ferromagnetic", "kind_of_order_is_decided_in_this_method": false}, "notes_on_the_results": {"notes": ["Within 1.5 eV of the Fermi level the density of states, per eV and atom and averaged over about 0.1 eV, is highest (3.69) at the lower end of that range. Unaveraged, it is under 0.002, as in a gap or a very light band, from about +0.23 to +1.38 eV.", "The remaining notes are on the crystal's structure and ground state.", "The magnetic order is undecided, since a rougher run with opposed spins, which are slight within the atomic spheres, ended near or below parallel spins and wasn't followed up.", "The ground state's Fermi level lies about 0.2 eV below a gap of about 1.2 eV, with 1 hole between them for every 19 atoms."]}, "run_times": {"this_property": ["Our DFT code, r²SCAN single point with density of states (19 atoms, 6×6×6 k-mesh, 10×10×10 k-mesh for the density of states, spin-polarised): 86 s on 16 vCPUs (AMD EPYC)."]}}